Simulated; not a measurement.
{"material": "Zr₅Ge₃ on InGaP₂(001)", "family": "metallic compounds on III–V and II–VI semiconductors", "design": {"semiconductor": "InGaP2", "face": "(001)", "contact": "Zr5Ge3"}, "name": "Zr₅Ge₃ on InGaP₂(001)", "semiconductor": "InGaP2", "semiconductor_face": "(001)", "contact": "Zr5Ge3", "contact_structure": "Mn₅Si₃ type", "contact_space_group": "P6_3/mcm", "spin": "none, so any magnetic order is left out", "terminating_element": null, "segregated_element": null, "method": "Periodic cells of alternating semiconductor and contact, each with two interfaces and its own orientation of the contact, which takes the strain. The learned potential PET-MAD chose each cell's endings and arrangement. Our DFT code then relaxed all but the semiconductor's middle in r²SCAN (PAW, 480 eV). A barrier joins r²SCAN's Fermi level to the bulk's HSE06 band edges through the electrostatic potential in that middle, with spin–orbit coupling in the valence edge. It and the interface energy are means of the cell's two interfaces. The interface energy is against the bulk semiconductor and the strained contact, whose strain energy is the learned potential's, at the chemical potentials given, which are in the middle of any range that is left free, and against the pure element for any added atoms. That with no reservoir has each cell at the potentials that favour it least, of those that the two crystals allow with the difference between the two mixed elements held as given. A relaxation has settled once its forces are under 0.12 eV/Å and the next step promises under 0.03 eV, or once they are under 0.35 eV/Å and two steps have gained under 0.03 eV.", "check_against_measurements": {"summary": "This method failed its comparison with measurements on such contacts. Against 47 published barriers of cleanly laid contacts on III–V crystals, nearly all pure metals and two on an antimony-covered face, it was 0.30 eV off (root mean square), and 0.19 eV too low on average. The difference between two contacts on one crystal was 0.22 eV off, which is worse than the 0.17 eV of predicting none, though the difference between two semiconductors under one metal did beat that. These compounds, the ordered alloys and interface energies are unchecked. So these values are this method's, and aren't known to be a real contact's.", "properties": {}}, "notes": ["every interface is clean and at 0 K; the search lets the outer 3 to 4 Å of each crystal mix, which for a reactive metal can take up most or all of the contact, as that may be only 11 Å thick", "the search is short and can miss the lowest arrangement, and the barriers have no image lowering or band bending", "the k-mesh is shifted to leave out the zone's centre, so states at a band's very edge aren't sampled; a negative barrier means that the Fermi level lies in the band, and its size is rough", "VASP supplied the band edges' small steps from the k-mesh to the true extrema, and the spin–orbit shift", "the two mixed elements' chemical potentials differ as the energies of formation of InP and GaP do, or as nearly as the contact allows", "InGaP₂ is an ordered crystal, which stands for the alloy with equal parts"], "caution": "Some of these results are doubtful; see the notes after them.", "electron_barrier_eV": 0.79, "hole_barrier_eV": 0.95, "hse06_band_gap_eV": 1.73, "interface_energy_J_per_m2": -0.19, "interface_energy_with_no_reservoir_J_per_m2": 0.63, "values_are": "means over the cells", "cells_without_a_result": 0, "barrier_standard_error_eV": 0.1, "barrier_standard_error_is": "from the 0.14 eV by which such a contact's cells usually scatter", "chemical_potentials_against_the_elements_eV": {"In": -0.35, "Ga": -0.64, "P": -0.35, "Zr": -0.71, "Ge": -1.18}, "cells": [{"contact_face": "(10-10)", "contact_strains_percent": [6.9, -1.0], "area_angstrom2": 96.1, "formula": "Ga24Ge16In24P55Zr42", "electron_barrier_eV": 0.77, "hole_barrier_eV": 0.96, "interface_energy_J_per_m2": -0.34, "rough_electron_barriers_at_the_semiconductors_upper_and_lower_faces_from_the_field_in_its_middle_eV": [0.69, 0.84], "k_mesh": [4, 2, 1], "largest_force_eV_per_angstrom": 0.116, "relaxation_settled": true, "thickest_mixed_layer_angstrom": 4.2, "contact_atoms": 58, "contact_atoms_over_3.6_angstrom_from_the_semiconductors": 26, "structure_from_the_learned_potential": {"lattice_angstrom": [[8.004, 0.0, 0.0], [0.0, 12.006, 0.0], [-3.977, 0.897, 36.922]], "species": ["Zr", "Zr", "Ge", "Zr", "Ge", "Ge", "Ge", "Zr", "P", "Zr", "Zr", "Zr", "Zr", "Zr", "Zr", "Zr", "P", "Zr", "P", "P", "P", "P", "P", "Zr", "In", "In", "In", "In", "In", "In", "P", "P", "P", "P", "P", "P", "Ga", "Ga", "Ga", "Ga", "Ga", "Ga", "P", "P", "P", "P", "P", "P", "In", "In", "In", "In", "In", "In", "P", "P", "P", "P", "P", "P", "Ga", "Ga", "Ga", "Ga", "Ga", "Ga", "P", "P", "P", "P", "P", "P", "In", "In", "In", "In", "In", "In", "P", "P", "P", "P", "P", "P", "Ga", "Ga", "Ga", "Ga", "Ga", "Ga", "P", "P", "P", "P", "P", "P", "In", "In", "In", "In", "In", "In", "P", "P", "P", "P", "P", "P", "Ga", "Ga", "Ga", "Ga", "Ga", "Ga", "P", "P", "Zr", "P", "P", "Zr", "P", "P", "Zr", "Zr", "Zr", "Zr", "Zr", "Zr", "Zr", "Ge", "Ge", "Zr", "Zr", "Ge", "Ge", "Zr", "Zr", "Zr", "Zr", "Zr", "Zr", "Zr", "Zr", "Zr", "Zr", "Ge", "Ge", "Ge", "Ge", "Ge", "Ge", "Ge", "Ge", "Zr", "Zr", "Zr", "Zr", "Zr", "Zr", "Zr", "Zr"], "cartesian_positions_angstrom": [[6.707, 2.633, -15.075], [2.713, 5.368, -15.037], [5.546, 11.467, -15.003], [6.612, 8.396, -14.961], [3.796, 8.32, -14.942], [3.875, 2.596, -14.962], [5.553, 5.378, -14.92], [2.761, 11.409, -14.939], [0.707, 9.872, -14.941], [7.874, 11.938, -13.548], [1.451, 7.964, -13.355], [7.596, 5.304, -13.072], [1.806, 2.629, -13.123], [4.761, 9.901, -12.66], [4.851, 1.021, -12.763], [4.586, 6.897, -12.637], [7.267, 2.548, -12.541], [4.805, 3.946, -12.5], [7.01, 7.843, -12.408], [2.244, 5.248, -12.412], [2.348, 12.067, -12.424], [6.384, 11.471, -11.377], [2.83, 8.526, -11.289], [0.342, 0.85, -10.664], [2.887, 2.473, -10.434], [5.94, 5.527, -10.084], [5.848, 2.531, -9.841], [2.128, 6.398, -9.926], [6.036, 9.474, -9.796], [2.141, 10.509, -9.78], [0.056, 9.914, -8.336], [7.993, 6.025, -8.555], [0.023, 2.022, -8.431], [4.076, 6.012, -8.342], [3.963, 2.011, -8.185], [4.083, 10.039, -8.22], [-0.065, -0.021, -7.08], [0.038, 4.057, -7.112], [0.025, 7.934, -7.031], [4.009, 12.007, -6.934], [3.984, 4.036, -6.98], [4.008, 8.004, -7.0], [6.016, 0.013, -5.691], [6.043, 4.02, -5.749], [6.026, 7.992, -5.722], [1.944, 12.002, -5.733], [1.975, 4.014, -5.719], [2.007, 7.979, -5.712], [6.003, 10.005, -4.164], [6.003, 2.001, -4.164], [6.003, 6.003, -4.164], [2.001, 10.005, -4.164], [2.001, 2.001, -4.164], [2.001, 6.003, -4.164], [8.004, 10.005, -2.616], [0.0, 2.001, -2.616], [0.0, 6.003, -2.616], [4.002, 10.005, -2.616], [4.002, 2.001, -2.616], [4.002, 6.003, -2.616], [0.0, 0.0, -1.308], [0.0, 4.002, -1.308], [0.0, 8.004, -1.308], [4.002, 12.006, -1.308], [4.002, 4.002, -1.308], [4.002, 8.004, -1.308], [6.003, 0.0, 0.0], [6.003, 4.002, 0.0], [6.003, 8.004, 0.0], [2.001, 12.006, 0.0], [2.001, 4.002, 0.0], [2.001, 8.004, 0.0], [6.003, 10.005, 1.549], [6.003, 2.001, 1.549], [6.003, 6.003, 1.549], [2.001, 10.005, 1.549], [2.001, 2.001, 1.549], [2.001, 6.003, 1.549], [8.004, 10.005, 3.098], [0.0, 2.001, 3.098], [0.0, 6.003, 3.098], [4.002, 10.005, 3.098], [4.002, 2.001, 3.098], [4.002, 6.003, 3.098], [0.0, 0.0, 4.406], [0.0, 4.002, 4.406], [0.0, 8.004, 4.406], [4.002, 12.006, 4.406], [4.002, 4.002, 4.406], [4.002, 8.004, 4.406], [6.026, -0.003, 5.717], [5.974, 4.015, 5.691], [6.027, 7.891, 5.763], [2.012, 12.006, 5.68], [1.979, 4.082, 5.73], [1.988, 7.994, 5.728], [6.25, 9.954, 7.197], [2.117, 10.021, 7.225], [2.0, 2.024, 7.172], [5.882, 2.04, 7.228], [1.827, 6.071, 7.381], [5.899, 5.876, 7.407], [4.218, 9.926, 8.622], [7.972, 2.269, 8.65], [3.799, 5.808, 8.937], [0.215, 9.995, 8.89], [3.917, 1.917, 8.871], [7.81, 5.962, 9.156], [7.802, 0.183, 9.442], [4.258, 7.94, 9.941], [4.116, 11.843, 10.037], [0.583, 3.946, 10.243], [3.331, 3.78, 10.353], [6.426, 6.886, 10.885], [6.416, 0.067, 11.297], [2.901, 9.136, 11.51], [0.762, 10.557, 11.531], [7.179, 3.459, 12.422], [2.251, 0.764, 12.424], [4.785, 1.908, 12.472], [7.314, 8.581, 12.56], [2.401, 6.109, 12.633], [4.806, 4.844, 12.671], [4.468, 10.939, 12.672], [4.707, 7.819, 12.849], [1.86, 3.449, 12.846], [7.804, 6.014, 13.282], [7.778, 0.913, 13.393], [1.677, 8.547, 13.714], [3.841, 3.251, 14.895], [5.555, 0.405, 14.949], [6.77, 9.55, 14.948], [2.655, 0.248, 14.985], [5.634, 6.15, 15.02], [3.916, 9.485, 15.054], [6.694, 3.362, 15.061], [2.75, 5.989, 15.172], [1.686, 3.164, 16.652], [1.753, 9.354, 16.818], [7.685, 0.386, 16.734], [7.791, 6.472, 16.709], [4.693, 1.822, 17.293], [4.766, 7.82, 17.236], [4.725, 4.782, 17.341], [4.746, 10.86, 17.343], [2.241, 0.327, 17.697], [2.339, 6.4, 17.813], [7.152, 3.31, 17.754], [7.177, 9.315, 17.667], [3.143, 3.288, 19.166], [3.171, 9.271, 19.224], [6.308, 0.414, 19.223], [6.289, 6.338, 19.186], [0.736, 4.852, 19.592], [0.702, 10.82, 19.654], [0.709, 1.86, 19.647], [0.725, 7.821, 19.641], [5.714, 3.265, 20.243], [5.766, 9.264, 20.129], [3.699, 0.303, 20.146], [3.75, 6.4, 20.288]]}, "structure_relaxed_in_r2scan": {"lattice_angstrom": [[8.004, 0.0, 0.0], [0.0, 12.006, 0.0], [-3.995, 0.906, 36.908]], "species": ["Zr", "Zr", "Ge", "Zr", "Ge", "Ge", "Ge", "Zr", "P", "Zr", "Zr", "Zr", "Zr", "Zr", "Zr", "Zr", "P", "Zr", "P", "P", "P", "P", "P", "Zr", "In", "In", "In", "In", "In", "In", "P", "P", "P", "P", "P", "P", "Ga", "Ga", "Ga", "Ga", "Ga", "Ga", "P", "P", "P", "P", "P", "P", "In", "In", "In", "In", "In", "In", "P", "P", "P", "P", "P", "P", "Ga", "Ga", "Ga", "Ga", "Ga", "Ga", "P", "P", "P", "P", "P", "P", "In", "In", "In", "In", "In", "In", "P", "P", "P", "P", "P", "P", "Ga", "Ga", "Ga", "Ga", "Ga", "Ga", "P", "P", "P", "P", "P", "P", "In", "In", "In", "In", "In", "In", "P", "P", "P", "P", "P", "P", "Ga", "Ga", "Ga", "Ga", "Ga", "Ga", "P", "P", "Zr", "P", "P", "Zr", "P", "P", "Zr", "Zr", "Zr", "Zr", "Zr", "Zr", "Zr", "Ge", "Ge", "Zr", "Zr", "Ge", "Ge", "Zr", "Zr", "Zr", "Zr", "Zr", "Zr", "Zr", "Zr", "Zr", "Zr", "Ge", "Ge", "Ge", "Ge", "Ge", "Ge", "Ge", "Ge", "Zr", "Zr", "Zr", "Zr", "Zr", "Zr", "Zr", "Zr"], "cartesian_positions_angstrom": [[6.687, 2.544, -15.068], [2.746, 5.435, -15.012], [5.578, 11.467, -15.01], [6.627, 8.442, -14.956], [3.796, 8.363, -14.947], [3.867, 2.534, -14.986], [5.582, 5.396, -14.947], [2.781, 11.388, -14.926], [0.719, 9.89, -14.917], [7.898, 11.96, -13.546], [1.458, 7.948, -13.344], [7.636, 5.288, -13.079], [1.808, 2.651, -13.134], [4.758, 9.909, -12.683], [4.882, 1.014, -12.744], [4.589, 6.903, -12.616], [7.274, 2.599, -12.541], [4.823, 3.935, -12.491], [7.041, 7.83, -12.441], [2.265, 5.251, -12.42], [2.336, 12.13, -12.44], [6.408, 11.422, -11.392], [2.884, 8.57, -11.281], [0.332, 0.885, -10.681], [2.855, 2.53, -10.428], [5.959, 5.568, -10.108], [5.862, 2.574, -9.842], [2.142, 6.413, -9.971], [5.979, 9.439, -9.795], [2.086, 10.556, -9.799], [0.024, 9.879, -8.343], [8.008, 6.023, -8.545], [0.067, 2.021, -8.428], [4.073, 6.008, -8.348], [3.99, 2.006, -8.205], [4.029, 10.026, -8.227], [-0.075, -0.046, -7.098], [0.051, 4.056, -7.114], [0.003, 7.933, -7.029], [3.997, 11.997, -6.945], [3.993, 4.04, -6.988], [3.984, 7.992, -7.0], [6.004, 0.013, -5.692], [6.05, 4.017, -5.749], [6.005, 7.988, -5.71], [1.938, 12.0, -5.733], [1.986, 4.013, -5.71], [1.988, 7.979, -5.703], [6.003, 10.005, -4.164], [6.003, 2.001, -4.164], [6.003, 6.003, -4.164], [2.001, 10.005, -4.164], [2.001, 2.001, -4.164], [2.001, 6.003, -4.164], [8.004, 10.005, -2.616], [0.0, 2.001, -2.616], [0.0, 6.003, -2.616], [4.002, 10.005, -2.616], [4.002, 2.001, -2.616], [4.002, 6.003, -2.616], [0.0, 0.0, -1.308], [0.0, 4.002, -1.308], [0.0, 8.004, -1.308], [4.002, 12.006, -1.308], [4.002, 4.002, -1.308], [4.002, 8.004, -1.308], [6.003, 0.0, 0.0], [6.003, 4.002, 0.0], [6.003, 8.004, 0.0], [2.001, 12.006, 0.0], [2.001, 4.002, 0.0], [2.001, 8.004, 0.0], [6.003, 10.005, 1.549], [6.003, 2.001, 1.549], [6.003, 6.003, 1.549], [2.001, 10.005, 1.549], [2.001, 2.001, 1.549], [2.001, 6.003, 1.549], [8.004, 10.005, 3.098], [0.0, 2.001, 3.098], [0.0, 6.003, 3.098], [4.002, 10.005, 3.098], [4.002, 2.001, 3.098], [4.002, 6.003, 3.098], [0.0, 0.0, 4.406], [0.0, 4.002, 4.406], [0.0, 8.004, 4.406], [4.002, 12.006, 4.406], [4.002, 4.002, 4.406], [4.002, 8.004, 4.406], [6.023, 0.018, 5.716], [5.976, 4.025, 5.691], [6.03, 7.9, 5.768], [2.012, 11.999, 5.691], [1.982, 4.072, 5.742], [1.985, 7.992, 5.733], [6.258, 9.979, 7.192], [2.115, 10.012, 7.248], [2.031, 2.006, 7.197], [5.889, 2.058, 7.246], [1.81, 6.064, 7.394], [5.888, 5.872, 7.425], [4.232, 9.934, 8.625], [7.993, 2.24, 8.658], [3.787, 5.828, 8.939], [0.209, 9.977, 8.913], [3.95, 1.944, 8.91], [7.808, 5.923, 9.153], [7.704, 0.15, 9.412], [4.27, 7.946, 9.952], [4.203, 11.859, 10.021], [0.566, 3.926, 10.259], [3.319, 3.816, 10.39], [6.443, 6.893, 10.892], [6.409, 0.004, 11.317], [2.895, 9.136, 11.496], [0.766, 10.58, 11.579], [7.192, 3.454, 12.38], [2.279, 0.766, 12.39], [4.817, 1.893, 12.43], [7.297, 8.586, 12.57], [2.394, 6.08, 12.592], [4.834, 4.845, 12.699], [4.456, 10.934, 12.677], [4.707, 7.807, 12.845], [1.86, 3.433, 12.856], [7.858, 6.025, 13.314], [7.803, 0.892, 13.419], [1.681, 8.583, 13.72], [3.84, 3.203, 14.902], [5.551, 0.385, 14.943], [6.758, 9.576, 14.927], [2.68, 0.305, 14.952], [5.644, 6.214, 15.033], [3.909, 9.442, 15.049], [6.708, 3.314, 15.002], [2.767, 6.019, 15.124], [1.687, 3.21, 16.63], [1.754, 9.413, 16.82], [7.671, 0.35, 16.772], [7.788, 6.525, 16.704], [4.7, 1.829, 17.282], [4.763, 7.816, 17.244], [4.72, 4.789, 17.302], [4.73, 10.871, 17.32], [2.245, 0.327, 17.674], [2.321, 6.363, 17.778], [7.142, 3.326, 17.718], [7.178, 9.349, 17.661], [3.131, 3.322, 19.157], [3.165, 9.27, 19.214], [6.285, 0.377, 19.226], [6.281, 6.311, 19.197], [0.717, 4.849, 19.599], [0.712, 10.831, 19.633], [0.696, 1.866, 19.604], [0.711, 7.819, 19.625], [5.699, 3.283, 20.23], [5.754, 9.322, 20.116], [3.681, 0.276, 20.12], [3.743, 6.403, 20.255]]}}, {"contact_face": "(10-10)", "contact_strains_percent": [5.0, 0.8], "area_angstrom2": 96.1, "formula": "Ga24Ge25In24P54Zr48", "electron_barrier_eV": 0.8, "hole_barrier_eV": 0.93, "interface_energy_J_per_m2": -0.04, "rough_electron_barriers_at_the_semiconductors_upper_and_lower_faces_from_the_field_in_its_middle_eV": [0.69, 0.92], "k_mesh": [6, 2, 1], "largest_force_eV_per_angstrom": 0.074, "relaxation_settled": true, "thickest_mixed_layer_angstrom": 1.9, "contact_atoms": 73, "contact_atoms_over_3.6_angstrom_from_the_semiconductors": 42, "structure_from_the_learned_potential": {"lattice_angstrom": [[4.002, 4.002, 0.0], [-12.006, 12.006, 0.0], [-0.641, 3.556, 39.292]], "species": ["Ge", "Ge", "Ge", "Ge", "Zr", "Zr", "Zr", "Zr", "Zr", "Zr", "Zr", "Zr", "P", "P", "Zr", "Zr", "P", "Zr", "Zr", "Ge", "P", "P", "P", "In", "In", "In", "In", "In", "In", "P", "P", "P", "P", "P", "P", "Ga", "Ga", "Ga", "Ga", "Ga", "Ga", "P", "P", "P", "P", "P", "P", "In", "In", "In", "In", "In", "In", "P", "P", "P", "P", "P", "P", "Ga", "Ga", "Ga", "Ga", "Ga", "Ga", "P", "P", "P", "P", "P", "P", "In", "In", "In", "In", "In", "In", "P", "P", "P", "P", "P", "P", "Ga", "Ga", "Ga", "Ga", "Ga", "Ga", "P", "P", "P", "P", "P", "P", "In", "In", "In", "In", "In", "In", "P", "P", "P", "P", "P", "P", "Ga", "Ga", "Ga", "Ga", "Ga", "Ga", "P", "P", "P", "Zr", "Zr", "Zr", "Zr", "P", "P", "P", "Zr", "Zr", "Zr", "Ge", "Ge", "Zr", "Ge", "Ge", "Zr", "Zr", "Zr", "Zr", "Zr", "Zr", "Zr", "Zr", "Ge", "Ge", "Ge", "Ge", "Ge", "Ge", "Ge", "Ge", "Zr", "Zr", "Zr", "Zr", "Zr", "Zr", "Zr", "Zr", "Ge", "Ge", "Zr", "Zr", "Ge", "Ge", "Zr", "Zr", "Zr", "Zr", "Zr", "Zr", "Zr", "Zr", "Zr", "Zr", "Ge", "Ge", "Ge", "Ge"], "cartesian_positions_angstrom": [[-5.075, 7.517, -14.876], [-0.684, 7.083, -14.753], [-6.71, 13.149, -14.726], [0.93, 1.498, -14.535], [-7.863, 8.321, -14.524], [-5.856, 10.317, -14.509], [-1.905, 2.282, -14.208], [0.08, 4.297, -14.178], [-9.074, 11.588, -13.651], [-2.646, 9.065, -13.821], [-3.188, 5.567, -13.78], [-8.618, 15.027, -13.533], [-4.156, 10.653, -12.412], [-7.484, 9.968, -12.378], [-6.003, 12.57, -12.167], [-5.553, 7.993, -12.205], [1.723, 4.569, -12.03], [-0.423, 6.813, -12.064], [0.404, 1.852, -11.797], [-1.668, 4.003, -11.891], [-10.734, 11.262, -11.604], [-3.019, 7.376, -11.783], [-4.961, 5.349, -11.788], [-8.788, 13.326, -10.887], [-6.003, 10.242, -9.875], [-2.062, 2.097, -9.832], [-2.16, 5.788, -9.774], [-6.024, 6.757, -9.621], [-5.976, 13.53, -9.432], [0.205, 1.978, -8.741], [-0.052, 6.051, -8.326], [-4.006, 10.041, -8.255], [-7.912, 10.042, -8.173], [-4.052, 6.007, -8.183], [-8.211, 13.926, -8.364], [-7.987, 8.012, -6.918], [-8.097, 12.035, -6.937], [-3.973, 4.01, -6.927], [-3.925, 8.051, -6.959], [-0.047, 0.047, -7.234], [0.058, 3.884, -7.189], [-6.031, 12.02, -5.686], [-10.127, 12.003, -5.733], [-1.958, 8.002, -5.664], [-5.953, 8.002, -5.681], [2.004, 4.014, -5.799], [-1.912, 3.98, -5.759], [-6.003, 10.005, -4.164], [-10.005, 10.005, -4.164], [-2.001, 6.003, -4.164], [-6.003, 6.003, -4.164], [-10.005, 14.007, -4.164], [-2.001, 2.001, -4.164], [-4.002, 10.005, -2.616], [-8.004, 10.005, -2.616], [0.0, 6.003, -2.616], [-4.002, 6.003, -2.616], [-8.004, 14.007, -2.616], [0.0, 2.001, -2.616], [-8.004, 8.004, -1.308], [-8.004, 12.006, -1.308], [-4.002, 4.002, -1.308], [-4.002, 8.004, -1.308], [0.0, 0.0, -1.308], [0.0, 4.002, -1.308], [-6.003, 12.006, 0.0], [-10.005, 12.006, 0.0], [-2.001, 8.004, 0.0], [-6.003, 8.004, 0.0], [2.001, 4.002, 0.0], [-2.001, 4.002, 0.0], [-6.003, 10.005, 1.549], [-10.005, 10.005, 1.549], [-2.001, 6.003, 1.549], [-6.003, 6.003, 1.549], [-10.005, 14.007, 1.549], [-2.001, 2.001, 1.549], [-4.002, 10.005, 3.098], [-8.004, 10.005, 3.098], [0.0, 6.003, 3.098], [-4.002, 6.003, 3.098], [-8.004, 14.007, 3.098], [0.0, 2.001, 3.098], [-8.004, 8.004, 4.406], [-8.004, 12.006, 4.406], [-4.002, 4.002, 4.406], [-4.002, 8.004, 4.406], [0.0, 0.0, 4.406], [0.0, 4.002, 4.406], [-6.012, 12.003, 5.744], [-10.016, 12.052, 5.771], [-1.996, 7.958, 5.626], [-6.014, 7.922, 5.694], [2.02, 4.031, 5.748], [-1.996, 4.036, 5.724], [-5.968, 9.924, 7.209], [-5.954, 5.862, 7.223], [-6.032, 14.028, 7.29], [-2.043, 6.07, 7.27], [1.98, 2.072, 7.348], [-1.93, 2.062, 7.285], [-7.962, 9.909, 8.794], [-3.983, 9.467, 8.715], [0.018, 6.154, 8.741], [-4.042, 5.977, 8.864], [-8.02, 14.147, 8.923], [0.012, 2.386, 9.069], [-3.816, 11.606, 9.437], [-7.781, 12.036, 10.018], [-3.52, 4.034, 10.173], [0.176, 0.262, 10.187], [-0.014, 4.636, 10.473], [-5.228, 7.289, 10.532], [-5.717, 11.526, 11.072], [-9.753, 12.113, 11.258], [-1.444, 8.73, 11.404], [-7.349, 9.078, 11.655], [-1.513, 2.446, 11.517], [2.266, 2.746, 11.611], [-3.872, 9.526, 11.547], [0.379, 2.706, 13.287], [2.39, 4.704, 13.388], [-5.534, 8.978, 13.462], [-0.157, 5.291, 13.35], [-4.967, 6.396, 13.385], [-11.022, 12.17, 13.492], [-2.235, 7.635, 13.415], [-2.913, 4.094, 13.402], [-6.033, 11.577, 13.612], [-8.136, 13.509, 13.601], [-8.791, 10.274, 13.671], [-7.283, 8.632, 15.326], [-1.332, 2.569, 15.244], [-3.701, 9.194, 15.255], [2.165, 3.006, 15.281], [-2.534, 5.847, 15.67], [-8.528, 11.898, 15.895], [-0.52, 7.845, 15.707], [-6.531, 13.908, 15.92], [-5.306, 6.681, 16.164], [0.664, 0.633, 16.313], [-5.679, 11.096, 16.287], [0.215, 5.058, 16.205], [-2.657, 8.006, 17.69], [-8.716, 14.036, 17.793], [-8.348, 9.722, 17.773], [-2.397, 3.707, 17.718], [-5.482, 8.852, 18.067], [0.42, 2.869, 18.087], [-3.476, 10.856, 18.089], [2.422, 4.865, 18.083], [-6.767, 12.142, 18.737], [-0.816, 6.115, 18.684], [-4.26, 5.602, 18.636], [-10.282, 11.605, 18.783], [-5.18, 10.539, 20.375], [0.735, 4.581, 20.432], [-7.873, 9.224, 20.368], [-2.0, 3.306, 20.441], [-5.765, 7.132, 20.385], [0.1, 1.221, 20.427], [-3.053, 8.41, 20.39], [-9.195, 14.514, 20.411], [-10.3, 11.643, 22.057], [-4.239, 5.566, 22.13], [-6.808, 12.162, 21.987], [-0.77, 6.092, 22.222], [-5.502, 8.841, 22.672], [0.44, 2.9, 22.789], [-3.494, 10.837, 22.667], [2.433, 4.9, 22.774], [-8.343, 9.703, 22.956], [-2.371, 3.688, 23.179], [-8.729, 14.088, 23.034], [-2.663, 7.99, 23.102]]}, "structure_relaxed_in_r2scan": {"lattice_angstrom": [[4.002, 4.002, 0.0], [-12.006, 12.006, 0.0], [-0.631, 3.54, 39.287]], "species": ["Ge", "Ge", "Ge", "Ge", "Zr", "Zr", "Zr", "Zr", "Zr", "Zr", "Zr", "Zr", "P", "P", "Zr", "Zr", "P", "Zr", "Zr", "Ge", "P", "P", "P", "In", "In", "In", "In", "In", "In", "P", "P", "P", "P", "P", "P", "Ga", "Ga", "Ga", "Ga", "Ga", "Ga", "P", "P", "P", "P", "P", "P", "In", "In", "In", "In", "In", "In", "P", "P", "P", "P", "P", "P", "Ga", "Ga", "Ga", "Ga", "Ga", "Ga", "P", "P", "P", "P", "P", "P", "In", "In", "In", "In", "In", "In", "P", "P", "P", "P", "P", "P", "Ga", "Ga", "Ga", "Ga", "Ga", "Ga", "P", "P", "P", "P", "P", "P", "In", "In", "In", "In", "In", "In", "P", "P", "P", "P", "P", "P", "Ga", "Ga", "Ga", "Ga", "Ga", "Ga", "P", "P", "P", "Zr", "Zr", "Zr", "Zr", "P", "P", "P", "Zr", "Zr", "Zr", "Ge", "Ge", "Zr", "Ge", "Ge", "Zr", "Zr", "Zr", "Zr", "Zr", "Zr", "Zr", "Zr", "Ge", "Ge", "Ge", "Ge", "Ge", "Ge", "Ge", "Ge", "Zr", "Zr", "Zr", "Zr", "Zr", "Zr", "Zr", "Zr", "Ge", "Ge", "Zr", "Zr", "Ge", "Ge", "Zr", "Zr", "Zr", "Zr", "Zr", "Zr", "Zr", "Zr", "Zr", "Zr", "Ge", "Ge", "Ge", "Ge"], "cartesian_positions_angstrom": [[-5.093, 7.527, -14.895], [-0.704, 7.069, -14.784], [-6.73, 13.167, -14.761], [0.917, 1.507, -14.59], [-7.889, 8.356, -14.522], [-5.891, 10.354, -14.494], [-1.883, 2.25, -14.221], [0.074, 4.293, -14.217], [-9.086, 11.622, -13.633], [-2.685, 9.072, -13.775], [-3.209, 5.562, -13.76], [-8.636, 15.03, -13.557], [-4.187, 10.668, -12.403], [-7.499, 9.977, -12.357], [-5.998, 12.639, -12.181], [-5.567, 7.945, -12.186], [1.692, 4.556, -12.08], [-0.471, 6.84, -12.049], [0.43, 1.835, -11.824], [-1.685, 3.974, -11.929], [-10.776, 11.312, -11.603], [-3.05, 7.342, -11.796], [-4.967, 5.342, -11.765], [-8.766, 13.406, -10.888], [-5.964, 10.15, -9.95], [-2.047, 2.07, -9.87], [-2.114, 5.785, -9.781], [-6.017, 6.768, -9.594], [-5.971, 13.517, -9.438], [0.22, 1.974, -8.716], [-0.026, 6.038, -8.316], [-4.016, 10.041, -8.25], [-7.882, 10.028, -8.203], [-4.022, 5.994, -8.191], [-8.198, 13.944, -8.36], [-7.989, 8.011, -6.921], [-8.095, 12.027, -6.961], [-3.97, 3.995, -6.935], [-3.92, 8.033, -6.968], [-0.038, 0.059, -7.218], [0.051, 3.882, -7.173], [-6.037, 12.021, -5.687], [-10.114, 12.002, -5.728], [-1.959, 8.004, -5.663], [-5.953, 8.002, -5.68], [2.01, 4.009, -5.786], [-1.921, 3.984, -5.742], [-6.003, 10.005, -4.164], [-10.005, 10.005, -4.164], [-2.001, 6.003, -4.164], [-6.003, 6.003, -4.164], [-10.005, 14.007, -4.164], [-2.001, 2.001, -4.164], [-4.002, 10.005, -2.616], [-8.004, 10.005, -2.616], [0.0, 6.003, -2.616], [-4.002, 6.003, -2.616], [-8.004, 14.007, -2.616], [0.0, 2.001, -2.616], [-8.004, 8.004, -1.308], [-8.004, 12.006, -1.308], [-4.002, 4.002, -1.308], [-4.002, 8.004, -1.308], [0.0, 0.0, -1.308], [0.0, 4.002, -1.308], [-6.003, 12.006, 0.0], [-10.005, 12.006, 0.0], [-2.001, 8.004, 0.0], [-6.003, 8.004, 0.0], [2.001, 4.002, 0.0], [-2.001, 4.002, 0.0], [-6.003, 10.005, 1.549], [-10.005, 10.005, 1.549], [-2.001, 6.003, 1.549], [-6.003, 6.003, 1.549], [-10.005, 14.007, 1.549], [-2.001, 2.001, 1.549], [-4.002, 10.005, 3.098], [-8.004, 10.005, 3.098], [0.0, 6.003, 3.098], [-4.002, 6.003, 3.098], [-8.004, 14.007, 3.098], [0.0, 2.001, 3.098], [-8.004, 8.004, 4.406], [-8.004, 12.006, 4.406], [-4.002, 4.002, 4.406], [-4.002, 8.004, 4.406], [0.0, 0.0, 4.406], [0.0, 4.002, 4.406], [-6.005, 12.007, 5.745], [-10.01, 12.053, 5.78], [-2.001, 7.974, 5.618], [-6.012, 7.932, 5.693], [2.022, 4.033, 5.752], [-2.003, 4.039, 5.721], [-5.951, 9.934, 7.218], [-5.928, 5.874, 7.225], [-5.998, 14.025, 7.306], [-2.062, 6.084, 7.256], [2.011, 2.073, 7.37], [-1.932, 2.064, 7.294], [-7.934, 9.896, 8.826], [-3.968, 9.424, 8.693], [-0.009, 6.216, 8.707], [-4.025, 5.972, 8.871], [-7.986, 14.142, 8.949], [0.017, 2.422, 9.029], [-3.676, 11.54, 9.444], [-7.756, 12.03, 10.03], [-3.47, 4.032, 10.186], [0.167, 0.332, 10.161], [-0.075, 4.716, 10.44], [-5.206, 7.233, 10.56], [-5.656, 11.483, 11.079], [-9.752, 12.145, 11.263], [-1.448, 8.655, 11.445], [-7.355, 9.148, 11.592], [-1.435, 2.475, 11.518], [2.326, 2.771, 11.612], [-3.913, 9.453, 11.551], [0.398, 2.736, 13.284], [2.41, 4.719, 13.347], [-5.592, 8.955, 13.431], [-0.127, 5.311, 13.335], [-5.014, 6.403, 13.379], [-11.026, 12.175, 13.489], [-2.204, 7.636, 13.463], [-2.894, 4.096, 13.466], [-6.084, 11.526, 13.603], [-8.149, 13.537, 13.649], [-8.825, 10.234, 13.681], [-7.309, 8.588, 15.303], [-1.306, 2.533, 15.219], [-3.744, 9.178, 15.209], [2.122, 3.034, 15.251], [-2.554, 5.847, 15.676], [-8.544, 11.878, 15.87], [-0.529, 7.846, 15.726], [-6.538, 13.878, 15.893], [-5.334, 6.666, 16.165], [0.667, 0.634, 16.324], [-5.7, 11.072, 16.298], [0.216, 5.061, 16.247], [-2.688, 8.014, 17.671], [-8.748, 14.046, 17.74], [-8.348, 9.69, 17.735], [-2.369, 3.684, 17.674], [-5.501, 8.832, 18.059], [0.426, 2.866, 18.1], [-3.493, 10.846, 18.101], [2.426, 4.862, 18.106], [-6.824, 12.156, 18.711], [-0.828, 6.14, 18.702], [-4.24, 5.565, 18.627], [-10.254, 11.583, 18.769], [-5.229, 10.542, 20.353], [0.726, 4.576, 20.424], [-7.907, 9.223, 20.362], [-2.002, 3.302, 20.401], [-5.772, 7.11, 20.365], [0.123, 1.201, 20.426], [-3.062, 8.397, 20.383], [-9.176, 14.516, 20.387], [-10.256, 11.612, 22.061], [-4.239, 5.539, 22.086], [-6.841, 12.177, 21.992], [-0.812, 6.118, 22.18], [-5.517, 8.836, 22.639], [0.443, 2.899, 22.758], [-3.515, 10.836, 22.63], [2.433, 4.898, 22.743], [-8.325, 9.668, 22.99], [-2.37, 3.666, 23.141], [-8.746, 14.112, 23.038], [-2.696, 8.0, 23.113]]}}], "notes_on_the_results": {"notes": ["in cells 1 and 2 the two interfaces together are rich in the semiconductor's anions, as the search could choose among a face's endings and add atoms; a real contact with fewer to draw on could have another barrier", "in all of its cells the two crystals have mixed, so the interface isn't abrupt: the barrier there is that of the mixed layer found, and not of the contact's own crystal and face, and the interface energy includes the heat of that reaction, as far as this thin cell and short search let it go", "the search could add or remove atoms at the chemical potentials given, as if from a reservoir, and the interface energy includes what that gained; had the two crystals been their only source, with pure elements left over or the alloy's proportions shifted, the same cells would give 0.63 J/m², or less if those elements reacted in turn", "along (001) this ordered alloy is a stack of pure planes, and the search tried only three of each face's four endings, so which parent compound's layer meets the contact, and a surplus of up to a plane, may come from that limit or from only a slight preference"]}, "run_times": ["structure search with the learned potential PET-MAD, 2 runs (161 to 175 atoms): 975 to 1,194 s each on 16 vCPUs (AMD EPYC).", "r²SCAN relaxation in our DFT code, 2 runs (161 to 175 atoms): 165 to 287 s each on 16 vCPUs (AMD EPYC).", "r²SCAN single point in our DFT code (161 atoms): 657 s on 16 vCPUs (AMD EPYC).", "r²SCAN single point in our DFT code (175 atoms): 186 s on 60 vCPUs (Intel Xeon)."]}